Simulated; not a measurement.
{"formula": "C18H10Cl6N4", "space_group": "C2/c", "property": "Bader charges", "method": {"name": "r²SCAN+rVV10, with Bader's analysis of the density", "program": "our DFT code", "known_error": "In our tests on over 100 crystals, our DFT code's and VASP's mean charges of an element differed by 0.01 e in the median, and by about 0.3 e at most, in perchlorates, where our DFT code's match a calculation with all the electrons."}, "notes": ["Sites are numbered by element in the order of the structure's list, and are given only where an element's atoms differ by 0.05 e or more.", "A Bader charge is not an oxidation state: in a salt it's usually smaller, and in an alloy it also counts how the atoms share the space.", "Our own script averages the atoms' charges, and gives any maximum of the density on a bond between two like atoms of a non-metal or metalloid to those atoms."], "caution": "The crystal's structure or ground state is in some doubt; see the notes after the results.", "values": {"mean_charges_e": {"C": 0.29, "H": 0.12, "N": -1.27, "Cl": -0.21}, "charges_of_unlike_sites_e": {"C1": 0.63, "C2": 0.53, "C3": -0.02, "C4": 0.63, "C5": -0.03, "C6": -0.01, "C7": 0.33, "C8": 0.54, "C9": -0.03, "H1": 0.07, "H2": 0.27, "H3": 0.09, "H4": 0.06, "H5": 0.09}, "mean_basin_volumes_Å3": {"C": 9.5, "H": 6.0, "N": 15.0, "Cl": 29.6}}, "structure": {"cell": {"a": 18.112, "b": 5.519, "c": 18.988, "beta": 98.38}, "sites": [["C", "8f", 0.0002, 0.179, 0.4444], ["C", "8f", 0.0507, 0.3355, 0.3501], ["C", "8f", 0.0547, 0.007, 0.9542], ["C", "8f", 0.0565, 0.1865, 0.0078], ["C", "8f", 0.1069, 0.1659, 0.3553], ["C", "8f", 0.1101, 0.0129, 0.9086], ["C", "8f", 0.1403, 0.331, 0.6548], ["C", "8f", 0.1603, 0.3618, 0.9734], ["C", "8f", 0.1643, 0.1972, 0.9196], ["H", "8f", 0.047, 0.4757, 0.3096], ["H", "8f", 0.1037, 0.4395, 0.6163], ["H", "8f", 0.1481, 0.17, 0.3194], ["H", "8f", 0.2009, 0.5072, 0.9833], ["H", "8f", 0.2077, 0.2091, 0.8861], ["N", "8f", 0.0017, 0.3444, 0.1063], ["N", "8f", 0.1079, 0.3589, 0.0168], ["Cl", "8f", 0.0844, 0.1536, 0.7041], ["Cl", "8f", 0.1961, 0.1445, 0.6074], ["Cl", "8f", 0.1975, 0.4681, 0.2119]], "relaxed_in": "r²SCAN+rVV10", "starting_structure": "a measured one from the Crystallography Open Database"}, "ground_state": {"method": "r²SCAN+rVV10", "program": "our DFT code", "energy_above_hull_meV_per_atom": 277, "magnetic_order": "none"}, "notes_on_the_results": {"notes": ["The remaining notes are on the crystal's structure and ground state.", "In our tests on crystals of molecules, so narrow a gap in r²SCAN+rVV10 was typically 25 to 40% narrower than HSE06's, which may itself be too narrow."]}, "run_times": {"this_property": ["Our DFT code, r²SCAN+rVV10 single point with Bader charges (76 atoms, 40 k-points): 49 s on 16 vCPUs (Intel Xeon)."]}}